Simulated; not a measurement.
{"film": "amorphous In–Ga oxide (In:Ga = 2:1)", "defect": "one added H", "method": "Plane-wave PAW DFT in our DFT code, at the one k-point (¼, ¼, ¼) and at the film's own fixed lattice. r²SCAN found the structures, with the middle of a smooth cutoff at 330 eV in the searches and then at 540 eV. HSE06, DD-PBE0 and HISS are single points at those structures, at 510 eV. DD-PBE0 has 1/ε∞ = 0.259 of exact exchange, by the film's calculated ε∞, and HISS is a double range-separated hybrid. An even number of electrons was relaxed without spin, and then tested for a lower magnetic state in r²SCAN, but in the hybrids only at saddles with a narrow gap. \"HSE06, relaxed\" is no single point, but has each structure converged again in HSE06. At each charge DFT relaxed starting structures about the site, and for a full shell that stayed there a learned potential proposed more. The lowest form at the site was taken, which needn't be the lowest in the cell. Where hops were searched, it then settled, step by step, into any lower minimum that it reaches with its electrons kept, either over less than 0.2 eV or, if that minimum is no hop away, by a way no higher than its lowest hop. Values are for the settled form unless they say otherwise. H was searched throughout one sphere, of radius 3.5 Å about an O, so its forms lie at different places. At +1 it's a hydroxyl. At −1 it was searched as H⁻ on metal, and separately as a hydroxyl beside two electrons that metals trap within 4.2 Å of the H, and a level takes the lower of those in each method unless it says otherwise. That second search mostly began by drawing two metals together as the O between them made way. It had no learned potential, hops or settling, so how fast its form arises is unknown, and charge 0 wasn't started from it. A formation energy has the Fermi level at the conduction edge, counts O from ½O₂ and H from ½H₂ at rest, and has Kumagai and Oba's correction for a charge's images. A level (q/q′) is the Fermi level at which those charges tie. Levels are counted from the same method's conduction edge in the perfect cell, with its atoms at rest, so a negative one is in the gap and a positive one in the band. A hop moves an O or H by over 1.5 Å to another site, or changes what an H is bonded to. It keeps any trapped electrons at every minimum and saddle on its way, and in r²SCAN has a barrier back of at least 0.15 eV. Its barrier is r²SCAN's highest saddle over the start, with no zero-point energy or correction for images. Where it has several, those within 0.1 eV of that one were tested too, and some lower ones, as where its prefactor is large. Its rate adds the waiting time over any of them that lengthens the wait by a quarter or more in some method. An untested one may still be the slowest. A rate is along that one way, and counts no time in any minimum but the start. A hop's end may fall further. A single hop may be undone, so these aren't the activation energies of diffusion. Rates are from harmonic transition-state theory with quantum modes and no thermal expansion, times Skodje and Truhlar's tunnelling factor for a parabolic barrier. A prefactor is one saddle's rate divided by exp(−barrier/kT), so it includes the zero-point energy, which the barrier leaves out. Every method's rate has r²SCAN's prefactor, in which any other mode within 15 cm⁻¹ of zero counts as 15. A site that has no such form, as one that traps nothing, has no value. A hop is a site's lowest of its sort in r²SCAN, even where the defect would sooner ionise. A site has no value where none of that sort was converged, and may have none where its search suggests a lower one, so those that have one needn't be typical. Nor has it one in a method in which the hop is shallow, with a filled level at its start or a counted saddle over the conduction edge or within 0.3 eV of it. Two sites of a cell that give the same values, as where they lead to one form, count once. Each quantity is over the sites that have it in all the methods shown, and a method that lacks over a fifth of its sites isn't shown. Sites are grouped by the metals about the vacant site, the hydroxyl's O or the hydride, and for a level about the O that was taken out.", "film's_making": "The film is modelled by 8 cubic, periodic and stoichiometric cells of 180 atoms, with no surface and no hydrogen of their own. A learned potential cooled each from a melt, at 10 K/ps from 1,900 to 700 K, at no pressure. r²SCAN relaxed the cells to zero pressure, though a cube keeps a shear stress of about 1 GPa, and aged them: it put a vacancy (neutral, and +2) or a proton at each O, or a hydride beside each metal atom, relaxed, undid that and relaxed again, and kept any form that was over 0.04 eV lower with no O–O or metal–metal bond. A wider search can still find lower ones. A sputtered or ALD film isn't made so, and its structure may differ.", "known_errors": {"levels": "At 34 sites r²SCAN's search was repeated with twice the effort and another seed. Of their 60 forms, 49 kept their energy within 0.05 eV. Seven came out lower, by up to 0.4 eV (about 30% of r²SCAN's gap), and four higher, by up to 0.75. Forms in five compositions were relaxed again in cells eight times as large, in r²SCAN at the lower cutoff and with no new search. Some bare vacancies then gave their electrons to the band, and fell by 0.4 to 1.5 eV (30% of r²SCAN's gap or more), so the small cell can hold forms that a film wouldn't. They were all three neutral ones whose filled level lay within 0.3 eV of the conduction edge, three of 13 from there to 0.7, and seven of nine at +1 within 0.6, but none of 13 deeper forms. With electrons kept at the defect, 39 levels moved by 0.05 eV (root mean square; 4% of that gap), and 81 formation energies by 0.06, but 20 others, in which more than five atoms move over 0.5 Å, by 0.18 (15%). At the same structures, 16 r²SCAN levels differed in VASP by 0.04 eV, and 40 formation energies by 0.07 (root mean squares; 3 and 5% of the gap). From each method's conduction edge, 29 levels lay on average 0.57 eV higher in r²SCAN than in the RPA with G₀W₀'s edge, and 0.40 higher in HSE06 (19 and 14% of G₀W₀'s gap). DD-PBE0's and HISS's differed from the RPA's by 2 and 5% of it (root mean squares), though their gaps are 17% wider. Those tests were made before the hydroxyl was searched at −1. With about twice the starts its energy stayed within 0.05 eV at 17 of 24 sites, fell at six, by up to 0.3 eV (about 25% of r²SCAN's gap), and rose at one, by 0.4. A site then also starts from the whole cell's other minima, which lowered about one in eight, by a median of 0.3 eV and up to 1.2. Others may be missed by as much. In cells eight times as large, 20 forms with two electrons trapped beside one H were relaxed again too. Five of the nine whose filled level lay over r²SCAN's conduction edge or within 0.3 eV of it gave them to the band, but none of 11 deeper ones. With their electrons kept, their levels moved by 0.05 eV (root mean square; 3% of r²SCAN's gap). With the hydroxyl, 13 r²SCAN levels differed in VASP by 0.02 eV (2% of the gap), and 11 lay on average 0.57 eV over the RPA's, HSE06's 0.36 over, DD-PBE0's 0.04 under and HISS's 0.06 over (19, 12, 1 and 2% of G₀W₀'s gap). The correction for images puts its whole charge at the H, which by a model of two point charges lowers its level by about 0.02 eV.", "hops": "At 34 sites r²SCAN's search was repeated with twice the effort and another seed. Of their 50 lowest barriers, 37 stayed within 0.05 eV. The rest moved by a median of 24%, and three several-fold, mostly as the defect began in another form. At the full cutoff and with opposite finite differences, 12 hops' r²SCAN prefactors moved by 0.08 of a decade (root mean square; 20%), but the harmonic approximation itself wasn't tested. Converged again in cells eight times as large, in r²SCAN at the lower cutoff, 61 barriers moved by 0.10 eV (root mean square; 12% of their mean), and most where the defect rearranges the film widely. Nine more had saddles whose filled level lay over r²SCAN's conduction edge or within 0.3 eV of it, and at least four of those ionised. Even with their electrons kept at the defect, the nine fell by 25% on average (17% in HSE06 at those structures), and two by over 75%. At the same structures, 31 r²SCAN barriers differed in VASP by 0.05 eV (root mean square; 6%). Against the RPA at the same structures, 36 barriers of defects with H were on average 12% lower in r²SCAN, and 7 to 8% in HSE06 and DD-PBE0, while HISS's scattered by 12%. For 24 of bare vacancies, the root mean square difference was 5% in HSE06 and DD-PBE0, 10% in r²SCAN and 14% in HISS. "}, "lab_check": {"levels": "We found no measured thermodynamic level or formation energy of this defect in an amorphous film, so those and their trends with composition are unchecked. r²SCAN and HSE06 make H a shallow donor in crystalline ZnO, In₂O₃ and β-Ga₂O₃, as H or muonium is observed to be, while DD-PBE0 and HISS put its (+1/−1) level 0.3 eV under β-Ga₂O₃'s conduction edge. In dense amorphous InGaZnO₄ each method makes the lowest H⁺ stabler than the lowest H⁻ up to the conduction edge, in all eight cells, and in HSE06 no neutral atom was stable at any of 58 sites, as measured carriers and muons imply. A hydroxyl beside two trapped electrons, which was searched after that check, is stabler than the cell's lowest H⁺ at the edge in one of them in DD-PBE0 and HISS, and in none in r²SCAN or HSE06. With no bar set, H⁻'s filled level there (at the 50 or so sites where it stood out from the valence band) was on average 27% shallower in HSE06 than a measured state that grows with H but may be OH's, and 3 to 6% deeper in HISS and DD-PBE0. Five of hydrogen's harmonic wavenumbers in crystalline ZnO and In₂O₃ were 5.3% from measured ones in r²SCAN (root mean square, with the stretches' anharmonicity taken out), which just misses our bar of 5%. HSE06's gap of amorphous InGaZnO₄ is 21% under measured ones, and DD-PBE0's and HISS's are 8 to 9% over.", "hops": "We found no measurement of single hops in a film, or of H⁻'s, so only H⁺'s long-range diffusion was tested. For H⁺ in crystalline In₂O₃, HSE06's diffusivity at 450 °C was 6 times the measured one, within our bar of 30 times, but its activation energy was 44% (0.21 eV) too high, which misses our bar of 25%. In amorphous InGaZnO₄, HSE06's diffusivity (a geometric mean of eight cells) was off from four measured ones by a factor of 12 (from the logarithms' root mean square), within the bar of 30, being about 12 times too low at 100 °C and 19 times too high at 400. Its activation energy was 54% (0.44 eV) over the slope through those four, which misses the bar of 25%, and the other methods' were 46 to 68% over. The search was widened after the first comparison, in which HSE06 had a factor of 14 and 61%. The four are from one study, by way of a later paper's figure, of films rich in H whose ratio we took to be 1:1:1, and don't lie on one line: deuterium's slope up to 200 °C is 0.89 eV, and H's from 300 °C is 1.29. In crystalline ZnO, where we set no bar as measured slopes disagree, HSE06's diffusivity at 300 °C was about 85 times two measured ones, which traps may lower. Models of films' anneals and transistors' drift that were built on like calculations have missed their tests against measurements."}, "density_g/cm³": 6.44, "sites": "32 in 8 cells, each chosen at random, apart from its cell's others", "mean_gap_eV": {"r²SCAN": 1.44, "HSE06": 2.44, "DD-PBE0": 3.22, "HISS": 3.4, "HSE06, relaxed": 2.49}, "sites_that_trap_no_further_electrons_in_r²SCAN,_which_alone_searched_them": 0, "other_sites_by_their_stable_charge_at_the_conduction_edge,_before_any_hop": {"r²SCAN": {"+1": 32}, "HSE06": {"+1": 32}, "DD-PBE0": {"+1": 32}, "HISS": {"+1": 31, "−1": 1}, "HSE06, relaxed": {"+1": 31}}, "sites_whose_lowest_way_out_found_in_r²SCAN_is_to_ionise,_by_charge": {"−1": 9}, "the level (+1/−1) from the conduction edge, in eV": {"sites": 31, "mean": {"r²SCAN": 1.13, "HSE06": 0.97, "DD-PBE0": 0.63, "HISS": 0.61, "HSE06, relaxed": 0.92}, "standard_deviation": {"r²SCAN": 0.22, "HSE06": 0.24, "DD-PBE0": 0.24, "HISS": 0.26, "HSE06, relaxed": 0.24}, "least": {"r²SCAN": 0.69, "HSE06": 0.44, "DD-PBE0": 0.1, "HISS": -0.01, "HSE06, relaxed": 0.4}, "most": {"r²SCAN": 1.51, "HSE06": 1.43, "DD-PBE0": 1.09, "HISS": 1.13, "HSE06, relaxed": 1.38}, "note": "At 11 of those 31 sites it rests on a form that is shallow in r²SCAN, with a filled level over the conduction edge or within 0.3 eV of it, and half or more of such forms ionised in a larger cell."}, "the level (+1/−1) from the conduction edge once each charge has made the most downhill of its lowest few hops, if any, in eV": {"sites": 31, "mean": {"r²SCAN": 1.13, "HSE06": 0.98, "DD-PBE0": 0.64, "HISS": 0.62, "HSE06, relaxed": 0.93}, "standard_deviation": {"r²SCAN": 0.21, "HSE06": 0.23, "DD-PBE0": 0.23, "HISS": 0.25, "HSE06, relaxed": 0.23}, "least": {"r²SCAN": 0.69, "HSE06": 0.44, "DD-PBE0": 0.1, "HISS": -0.01, "HSE06, relaxed": 0.4}, "most": {"r²SCAN": 1.51, "HSE06": 1.43, "DD-PBE0": 1.09, "HISS": 1.13, "HSE06, relaxed": 1.38}, "note": "At 11 of those 31 sites it rests on a form that is shallow in r²SCAN, with a filled level over the conduction edge or within 0.3 eV of it, and half or more of such forms ionised in a larger cell."}, "the formation energy at charge +1, in eV": {"sites": 32, "mean": {"r²SCAN": -1.11, "HSE06": -0.98, "DD-PBE0": -0.65, "HISS": -0.65, "HSE06, relaxed": -0.92}, "standard_deviation": {"r²SCAN": 0.22, "HSE06": 0.22, "DD-PBE0": 0.22, "HISS": 0.24, "HSE06, relaxed": 0.21}, "least": {"r²SCAN": -1.54, "HSE06": -1.41, "DD-PBE0": -1.08, "HISS": -1.13, "HSE06, relaxed": -1.37}, "most": {"r²SCAN": -0.75, "HSE06": -0.59, "DD-PBE0": -0.26, "HISS": -0.22, "HSE06, relaxed": -0.53}, "HSE06's_mean_by_the_metals": {"In2": "-1.08 at 7 sites", "In2Ga": "-0.94 at 4 sites", "In3": "-0.93 at 12 sites", "InGa": "-1.18 at 3 sites", "InGa2": "-0.86 at 5 sites"}}, "the formation energy at charge −1, in eV": {"sites": 31, "mean": {"r²SCAN": 1.15, "HSE06": 0.96, "DD-PBE0": 0.62, "HISS": 0.58, "HSE06, relaxed": 0.92}, "standard_deviation": {"r²SCAN": 0.36, "HSE06": 0.41, "DD-PBE0": 0.41, "HISS": 0.45, "HSE06, relaxed": 0.43}, "least": {"r²SCAN": 0.23, "HSE06": -0.07, "DD-PBE0": -0.42, "HISS": -0.56, "HSE06, relaxed": -0.12}, "most": {"r²SCAN": 1.93, "HSE06": 1.84, "HSE06, relaxed": 1.9}, "note": "At 11 of those 31 sites it rests on a form that is shallow in r²SCAN, with a filled level over the conduction edge or within 0.3 eV of it, and half or more of such forms ionised in a larger cell."}, "the highest filled Kohn–Sham level with over 8% on H, where that is near or over the valence edge, at charge −1, from the conduction edge, in eV": {"sites": 24, "mean": {"r²SCAN": -1.08, "HSE06": -1.92, "DD-PBE0": -2.68, "HISS": -2.75, "HSE06, relaxed": -1.98}, "standard_deviation": {"r²SCAN": 0.15, "HSE06": 0.17, "DD-PBE0": 0.17, "HISS": 0.19, "HSE06, relaxed": 0.16}, "least": {"r²SCAN": -1.27, "HSE06": -2.13, "DD-PBE0": -2.89, "HISS": -2.99, "HSE06, relaxed": -2.16}, "most": {"r²SCAN": -0.76, "HSE06": -1.55, "DD-PBE0": -2.31, "HISS": -2.35, "HSE06, relaxed": -1.59}, "HSE06's_mean_by_the_metals": {"In": "-1.78 at 3 sites", "In2": "-1.97 at 13 sites", "In3": "-1.92 at 3 sites", "InGa": "-1.79 at 3 sites"}, "note": "It leaves out any site whose level is buried in the valence band in one of these methods, and so may be too shallow."}, "the trapped electrons' Kohn–Sham level, where it's the highest filled one, at charge −1, from the conduction edge, in eV": {"sites": 30, "mean": {"r²SCAN": -0.23, "HSE06": -0.73, "DD-PBE0": -1.43, "HISS": -1.21, "HSE06, relaxed": -0.9}, "standard_deviation": {"r²SCAN": 0.25, "HSE06": 0.34, "DD-PBE0": 0.36, "HISS": 0.44, "HSE06, relaxed": 0.28}, "least": {"r²SCAN": -0.65, "HSE06": -1.25, "DD-PBE0": -1.98, "HISS": -1.85, "HSE06, relaxed": -1.37}, "most": {"r²SCAN": 0.45, "HSE06": 0.25, "DD-PBE0": -0.35, "HISS": 0.13, "HSE06, relaxed": -0.15}, "note": "It leaves out any site whose level is buried in the valence band in one of these methods, and so may be too shallow. At 17 of those 30 sites it rests on a form that is shallow in r²SCAN, with a filled level over the conduction edge or within 0.3 eV of it, and half or more of such forms ionised in a larger cell."}, "the level (+1/−1) from the conduction edge with H⁻ alone at −1, in eV": {"sites": 30, "mean": {"r²SCAN": 1.3, "HSE06": 1.17, "DD-PBE0": 0.83, "HISS": 0.78, "HSE06, relaxed": 1.13}, "standard_deviation": {"r²SCAN": 0.18, "HSE06": 0.2, "DD-PBE0": 0.2, "HISS": 0.23, "HSE06, relaxed": 0.2}, "least": {"r²SCAN": 0.92, "HSE06": 0.79, "DD-PBE0": 0.45, "HISS": 0.35, "HSE06, relaxed": 0.76}, "most": {"r²SCAN": 1.6, "HSE06": 1.45, "DD-PBE0": 1.12, "HISS": 1.15, "HSE06, relaxed": 1.41}}, "the formation energy at charge −1 with H⁻ alone, in eV": {"sites": 30, "mean": {"r²SCAN": 1.5, "HSE06": 1.35, "DD-PBE0": 1.0, "HISS": 0.9, "HSE06, relaxed": 1.33}, "standard_deviation": {"r²SCAN": 0.29, "HSE06": 0.31, "DD-PBE0": 0.32, "HISS": 0.39, "HSE06, relaxed": 0.31}, "least": {"r²SCAN": 0.9, "HSE06": 0.68, "DD-PBE0": 0.33, "HISS": 0.09, "HSE06, relaxed": 0.64}, "most": {"r²SCAN": 2.11, "HSE06": 1.98, "DD-PBE0": 1.64, "HISS": 1.63, "HSE06, relaxed": 1.94}, "HSE06's_mean_by_the_metals": {"Ga": "1.30 at 3 sites", "In": "1.29 at 4 sites", "In2": "1.26 at 14 sites", "In3": "1.71 at 3 sites", "InGa": "1.43 at 6 sites"}}, "the energy at charge −1 of the hydroxyl beside trapped electrons, over H⁻'s, in eV": {"sites": 28, "mean": {"r²SCAN": -0.28, "HSE06": -0.3, "DD-PBE0": -0.28, "HISS": -0.08, "HSE06, relaxed": -0.32}, "standard_deviation": {"r²SCAN": 0.45, "HSE06": 0.5, "DD-PBE0": 0.5, "HISS": 0.63, "HSE06, relaxed": 0.5}, "least": {"r²SCAN": -1.37, "HSE06": -1.39, "DD-PBE0": -1.36, "HISS": -1.11, "HSE06, relaxed": -1.41}, "most": {"r²SCAN": 0.68, "HSE06": 0.8, "DD-PBE0": 0.84, "HISS": 1.22, "HSE06, relaxed": 0.77}, "note": "At 16 of those 28 sites it rests on a form that is shallow in r²SCAN, with a filled level over the conduction edge or within 0.3 eV of it, and half or more of such forms ionised in a larger cell."}, "the barrier of the lowest hop found at charge −1 (H moves among the metals), in eV": {"sites": 26, "mean": {"r²SCAN": 0.8, "HSE06": 0.79, "DD-PBE0": 0.8, "HISS": 0.85, "HSE06, relaxed": 0.79}, "standard_deviation": {"r²SCAN": 0.33, "HSE06": 0.32, "DD-PBE0": 0.32, "HISS": 0.39, "HSE06, relaxed": 0.32}, "least": {"r²SCAN": 0.23, "HSE06": 0.32, "DD-PBE0": 0.31, "HISS": 0.18, "HSE06, relaxed": 0.31}, "most": {"r²SCAN": 1.69, "HSE06": 1.59, "DD-PBE0": 1.59, "HISS": 1.85, "HSE06, relaxed": 1.63}, "HSE06's_mean_by_the_metals": {"In": "0.64 at 3 sites", "In2": "0.85 at 12 sites", "In3": "0.67 at 3 sites", "InGa": "0.81 at 6 sites"}, "note": "In r²SCAN the defect would probably ionise first at 5 of them."}, "log10 of the rate per second of the lowest hop found at charge −1 (H moves among the metals), at 100 °C": {"sites": 26, "mean": {"r²SCAN": 2.5, "HSE06": 2.6, "DD-PBE0": 2.6, "HISS": 1.9, "HSE06, relaxed": 2.6}, "standard_deviation": {"r²SCAN": 4.4, "HSE06": 4.2, "DD-PBE0": 4.2, "HISS": 4.9, "HSE06, relaxed": 4.2}}, "log10 of the rate per second of the lowest hop found at charge −1 (H moves among the metals), at 250 °C": {"sites": 26, "mean": {"r²SCAN": 5.6, "HSE06": 5.7, "DD-PBE0": 5.6, "HISS": 5.2, "HSE06, relaxed": 5.7}, "standard_deviation": {"r²SCAN": 3.2, "HSE06": 2.9, "DD-PBE0": 3.0, "HISS": 3.5, "HSE06, relaxed": 3.0}}, "log10 of the rate per second of the lowest hop found at charge −1 (H moves among the metals), at 400 °C": {"sites": 26, "mean": {"r²SCAN": 7.3, "HSE06": 7.4, "DD-PBE0": 7.3, "HISS": 7.0, "HSE06, relaxed": 7.3}, "standard_deviation": {"r²SCAN": 2.4, "HSE06": 2.3, "DD-PBE0": 2.3, "HISS": 2.7, "HSE06, relaxed": 2.3}, "note": "At 1 of the 32 sites the hop is too fast for the theory in some method, and the mean takes its formula's rate all the same, up to kT/h."}, "the barrier of the lowest hop found at charge +1 (the proton moves to another O), in eV": {"sites": 31, "mean": {"r²SCAN": 0.69, "HSE06": 0.74, "DD-PBE0": 0.75, "HISS": 0.83, "HSE06, relaxed": 0.74}, "standard_deviation": {"r²SCAN": 0.25, "HSE06": 0.26, "DD-PBE0": 0.26, "HISS": 0.29, "HSE06, relaxed": 0.26}, "least": {"r²SCAN": 0.23, "HSE06": 0.28, "DD-PBE0": 0.28, "HISS": 0.36, "HSE06, relaxed": 0.28}, "most": {"r²SCAN": 1.24, "HSE06": 1.31, "DD-PBE0": 1.31, "HISS": 1.44, "HSE06, relaxed": 1.32}, "HSE06's_mean_by_the_metals": {"In2": "0.80 at 7 sites", "In2Ga": "0.76 at 4 sites", "In3": "0.68 at 11 sites", "InGa": "0.68 at 3 sites", "InGa2": "0.73 at 5 sites"}}, "log10 of the rate per second of the lowest hop found at charge +1 (the proton moves to another O), at 100 °C": {"sites": 30, "mean": {"r²SCAN": 4.7, "HSE06": 4.2, "DD-PBE0": 4.1, "HISS": 2.9, "HSE06, relaxed": 4.2}, "standard_deviation": {"r²SCAN": 3.6, "HSE06": 3.5, "DD-PBE0": 3.5, "HISS": 3.8, "HSE06, relaxed": 3.6}}, "log10 of the rate per second of the lowest hop found at charge +1 (the proton moves to another O), at 250 °C": {"sites": 30, "mean": {"r²SCAN": 7.1, "HSE06": 6.7, "DD-PBE0": 6.6, "HISS": 5.8, "HSE06, relaxed": 6.7}, "standard_deviation": {"r²SCAN": 2.5, "HSE06": 2.5, "DD-PBE0": 2.5, "HISS": 2.7, "HSE06, relaxed": 2.6}}, "log10 of the rate per second of the lowest hop found at charge +1 (the proton moves to another O), at 400 °C": {"sites": 30, "mean": {"r²SCAN": 8.4, "HSE06": 8.1, "DD-PBE0": 8.0, "HISS": 7.4, "HSE06, relaxed": 8.1}, "standard_deviation": {"r²SCAN": 2.0, "HSE06": 1.9, "DD-PBE0": 1.9, "HISS": 2.1, "HSE06, relaxed": 2.0}}, "the barrier of the lowest hop found at charge −1 (from H on metal to a hydroxyl), in eV": {"sites": 11, "mean": {"HSE06": 1.24, "DD-PBE0": 1.26, "HISS": 1.45, "HSE06, relaxed": 1.23}, "standard_deviation": {"HSE06": 0.55, "DD-PBE0": 0.55, "HISS": 0.58, "HSE06, relaxed": 0.55}, "least": {"HSE06": 0.47, "DD-PBE0": 0.49, "HISS": 0.6, "HSE06, relaxed": 0.47}, "most": {"HSE06": 2.4, "DD-PBE0": 2.44, "HISS": 2.74, "HSE06, relaxed": 2.4}, "HSE06's_mean_by_the_metals": {"In2": "1.14 at 4 sites", "InGa": "1.33 at 3 sites"}, "note": "In r²SCAN the defect would probably ionise first at 4 of them, and the hop is shallow at 7 of them, where a larger cell would probably lower its barrier."}, "log10 of the rate per second of the lowest hop found at charge −1 (from H on metal to a hydroxyl), at 100 °C": {"sites": 9, "mean": {"HSE06": -1.9, "DD-PBE0": -2.2, "HISS": -4.9, "HSE06, relaxed": -1.9}, "standard_deviation": {"HSE06": 7.5, "DD-PBE0": 7.6, "HISS": 8.0, "HSE06, relaxed": 7.5}}, "log10 of the rate per second of the lowest hop found at charge −1 (from H on metal to a hydroxyl), at 250 °C": {"sites": 9, "mean": {"HSE06": 2.5, "DD-PBE0": 2.3, "HISS": 0.3, "HSE06, relaxed": 2.5}, "standard_deviation": {"HSE06": 5.2, "DD-PBE0": 5.2, "HISS": 5.5, "HSE06, relaxed": 5.2}}, "log10 of the rate per second of the lowest hop found at charge −1 (from H on metal to a hydroxyl), at 400 °C": {"sites": 9, "mean": {"HSE06": 5.0, "DD-PBE0": 4.8, "HISS": 3.3, "HSE06, relaxed": 5.0}, "standard_deviation": {"HSE06": 3.9, "DD-PBE0": 3.9, "HISS": 4.2, "HSE06, relaxed": 3.9}}}